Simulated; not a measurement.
{"formula": "TiTa3C4", "space_group": "Pm-3m", "property": "Bader charges", "method": {"name": "r²SCAN, with Bader's analysis of the density", "program": "our DFT code", "known_error": "In our tests on over 100 crystals, our DFT code's and VASP's mean charges of an element differed by 0.01 e in the median, and by about 0.3 e at most, in perchlorates, where our DFT code's match a calculation with all the electrons."}, "notes": ["A Bader charge is not an oxidation state: in a salt it's usually smaller, and in an alloy it also counts how the atoms share the space.", "Our own script averages the atoms' charges, and gives any maximum of the density on a bond between two like atoms of a non-metal or metalloid to those atoms.", "Electrons between the atoms, as in an electride, count as an atom's unless the density has a maximum there.", "The values leave out spin–orbit coupling."], "values": {"mean_charges_e": {"Ti": 1.75, "Ta": 2.04, "C": -1.97}, "mean_basin_volumes_Å3": {"Ti": 8.0, "Ta": 10.6, "C": 11.8}}, "structure": {"cell": {"a": 4.433}, "sites": [["Ti", "1a", 0, 0, 0], ["Ta", "3c", 0, 0.5, 0.5], ["C", "1b", 0.5, 0.5, 0.5], ["C", "3d", 0.5, 0, 0]], "relaxed_in": "r²SCAN", "starting_structure": "a calculated one from the Alexandria database"}, "ground_state": {"method": "r²SCAN", "program": "our DFT code", "energy_above_hull_meV_per_atom": 1, "magnetic_order": "none"}, "run_times": {"this_property": ["Our DFT code, r²SCAN single point with Bader charges (8 atoms, 11×11×11 k-mesh): 11 s on 4 vCPUs (AMD EPYC)."]}}